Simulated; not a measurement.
{"formula": "Sr2HfO4", "space_group": "I4/mmm", "property": "refractive index and optical absorption", "method": {"name": "r²SCAN by independent particles, moved to HSE06's gap, without excitons, local fields, phonons or spin–orbit coupling", "program": "dft", "known_error": "In our tests on 54 crystals with direct gaps over 1.2 eV, it missed the refractive index measured below the gap by 3% on average, while Abbe numbers were about a quarter too high, and absorption near the edge was often only half the measured."}, "notes": ["The remaining notes are on the crystal's structure and ground state.", "The gap in r²SCAN is typically 20 to 30% too narrow, by our tests."], "caution": "Some of these results are doubtful; see the notes after them.", "values": {"refractive_index_at_long_wavelengths": 1.89, "electronic_permittivity": 3.58, "refractive_index_at_589_nm": 1.92, "refractive_index_at_589_nm_by_polarisation": {"across c": 1.91, "along c": 1.95}, "birefringence_at_long_wavelengths": 0.033, "birefringence_at_589_nm": 0.034, "abbe_number": 42, "onset_of_direct_absorption_at_1_per_μm_eV": 5.83, "onset_above_band_gap_eV": 0.56, "onset_of_direct_absorption_at_10_per_μm_eV": 6.24, "direct_absorption_at_589_nm_per_μm": 0, "efficiency_of_an_ideal_solar_cell_0.5_μm_thick_by_direct_absorption_percent": 0.0}, "structure": {"cell": {"a": 4.09, "c": 12.745}, "sites": [["Sr", "4e", 0, 0, 0.3526], ["Hf", "2a", 0, 0, 0], ["O", "4c", 0, 0.5, 0], ["O", "4e", 0, 0, 0.1643]], "relaxed_in": "r²SCAN", "starting_structure": "a calculated one from the Materials Project"}, "ground_state": {"method": "r²SCAN", "program": "dft", "energy_above_hull_meV_per_atom": 25, "magnetic_order": "none"}, "notes_on_the_results": {"notes": ["Every transition is moved up by 1.07 eV, which makes the least direct gap 5.44 eV, as in HSE06. The band gap in HSE06 is 5.27 eV, and without phonons nothing is absorbed between the two.", "The transition across r²SCAN's least direct gap, at Γ, is forbidden or nearly so: its Kane energy 2|p|²/m is under 0.01 eV. The first transition at that point whose mean Kane energy is 1 eV or more lies 0.29 eV higher.", "Direct absorption that is under 1 per μm, but can still matter in a thick piece, begins at the least direct gap of 5.44 eV.", "The polarisations' onsets lie close together: their spread, from where one reaches 1 per μm to where all do, is 0.07 eV.", "Up to 12 eV, the mean ε₂, smoothed, has peaks of 6.0 at 7.4 eV and 4.3 at 9.4 eV.", "Spin–orbit coupling, which is left out, narrows the least direct gap by 0.06 eV, and may move the onsets by as much.", "The onsets share the error of HSE06's gap. In our tests on crystals other than halides to which it gave 4 to 6 eV, HSE06 missed 14 measured band gaps by 0.4 eV on average, nearly always too narrow, and 28 edges of absorption by as much, either way.", "The remaining notes are on the crystal's structure and ground state.", "Another structure of this formula, one from the Materials Project in space group P4_2/ncm, lies 13 meV per atom below the crystal."]}, "run_times": {"this_property": ["HSE06 single point with band energies (7 atoms, 75 k-points, bands at 6 k-points): 13 s on 16 vCPUs (AMD EPYC).", "r²SCAN single point with independent-particle optics, 2 runs (7 atoms, 147 k-points): 8 s (1 k-point for the optics, 29 empty bands) and 41 s (38 empty bands) on 4 vCPUs (AMD EPYC).", "Together these used 6.7 vCPU-minutes."]}}